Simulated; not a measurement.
{"formula": "TiZnSn", "space_group": "Amm2", "property": "optical response and colour of a metal", "method": {"name": "r²SCAN", "program": "dft", "known_error": "In our tests on 21 metals, its reflectance near 633 nm missed the measured one by 4 percentage points in the median, but by 19 to 28 in copper, TiN and AuAl₂, and in an earlier test by 38 in VN."}, "notes": ["The spectrum is that of independent particles, without local fields or spin–orbit coupling. The free electrons' damping isn't calculated, but taken as 0.1 eV. The transitions between bands are smeared by 0.1 eV, and their lifetimes, which would smooth peaks and dips, are left out.", "A reflectance is a flat surface's at normal incidence, and the colour is that of its mirror reflection in daylight. They and ε are means over polarisations. The film is free-standing and has that mean ε, and the sunlight is AM1.5G. The sphere is far smaller than the wavelength, and a value for a range is a mean over photon energy. The dip is the lowest clear local minimum from 390 to 750 nm, and its place is only rough.", "The lowest plasmon is taken as the first energy at which ε₁ rises through zero with an ε₂ under 2, or under 5 if that zero is sharp. The strongest peak of energy loss can lie far higher. Over 8 eV ε₁ often grazes zero, so the plasmon can be many eV wide, and another zero could have counted. Its energy hasn't been tested against measurement."], "values": {"unscreened_plasma_energy_of_free_electrons_eV": 3.69, "least_unscreened_plasma_energy_over_polarisations_eV": 3.25, "polarisation_of_plasmon_and_onset": "along b", "lowest_plasmon_eV": 15.11, "interband_onset_eV": null, "reflectance_percent": {"450 nm": 48, "550 nm": 52, "633 nm": 50, "650 nm": 51}, "permittivity_at_633_nm": {"ε1": 6.4, "ε2": 21}, "dip_in_reflectance": {"wavelength_nm": 440, "reflectance_percent": 47}, "interband_ε2": {"0.5 eV": 47, "0.75 eV": 34, "1 eV": 28, "1.25 eV": 26, "1.5 eV": 23, "2 eV": 21, "3 eV": 17, "5 eV": 14}, "colour_CIELAB": {"L*": 77, "a*": -2, "b*": 3, "C*": 4}, "sunlight_absorbed_by_an_opaque_piece_percent": 46, "daylight_through_a_10_nm_film_percent": 21, "width_of_hyperbolic_range_eV": 0.0, "absorption_of_a_small_sphere_in_water_um2_per_um3": {"400 to 700 nm": 12, "700 to 1350 nm": 5.2}, "mean_interband_ε2_from_800_to_2500_nm": 30}, "structure": {"cell": {"a": 4.182, "b": 3.987, "c": 12.724}, "sites": [["Ti", "2a", 0, 0, 0], ["Ti", "2a", 0, 0, 0.31], ["Zn", "2b", 0.5, 0, 0.1499], ["Zn", "2b", 0.5, 0, 0.4907], ["Sn", "2a", 0, 0, 0.6496], ["Sn", "2b", 0.5, 0, 0.8438]], "relaxed_in": "r²SCAN", "starting_structure": "a calculated one from the Alexandria database"}, "ground_state": {"method": "r²SCAN", "program": "dft", "energy_above_hull_meV_per_atom": 62, "magnetic_order": "none"}, "notes_on_the_results": {"notes": ["The free electrons' plasma energy is 3.69 eV (3.2 along a, 4.1 along b and 3.7 along c). The plasmon is given for light polarised along b, where the crystal conducts best. That polarisation's ε₁ first rises through zero at 1.03 eV, but with an ε₂ of 29 that is too damped to count as a plasmon. The lowest zero that is sharp, or has little loss, is the plasmon at 15.11 eV.", "For light polarised along b, the ε₂ of the transitions between bands is already over 1 at 0.3 eV, the lowest energy that is looked at, so no onset is given. A clear window, in which it stays under 1 just above the plasmon, is looked for only where the plasmon lies under 5 eV.", "At 633 nm, depending on the polarisation, it reflects 48% along a, 51% along b and 52% along c, a contrast of 3 points by the unrounded values.", "The absorption of a small sphere of it in water has no strong, clear peak between 0.5 and 5 eV, but rises to 36 μm² per μm³ by 5 eV. The sphere's plasmon needs ε₁ near −3.5 and a small ε₂.", "From 0.66 eV to 1.09 eV, ε₁ is negative for one polarisation and positive for another, and that is the widest of several such stretches. But to count as hyperbolic it has to be larger in size than ε₂ in both, and no such range is 0.05 eV wide. Within that stretch it comes nearest at 0.78 eV, where ε is 6.7 + 30i along a, −4.8 + 38i along b and −9.4 + 41i along c."]}, "run_times": {"this_property": ["r²SCAN single point with independent-particle optics (6 atoms, 576 k-points, 81 bands, k·p interpolation between the k-points): 2.4 min on 4 vCPUs (Intel Xeon)."]}}